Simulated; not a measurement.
{"material": "HfSSe on Mo₀.₅W₀.₅Se₂", "family": "stacked monolayers of transition-metal dichalcogenides", "design": {"first": "Mo0.5W0.5Se2", "second": "HfSSe"}, "what": "The band offsets of one monolayer on another. The barrier for an electron is the second sheet's conduction edge less the first's, and for a hole the first's valence edge less the second's. Where a sheet's two faces are of different elements, the one named last faces the other sheet. A polar sheet's free structure may be given either way up. No sheet's stability was tested. Structures are Cartesian, in Å.", "method": "Each free sheet is relaxed in r²SCAN+rVV10 within its structure type, after a rough relaxation in PBEsol. Its band edges against the vacuum are HSE06's, with r²SCAN's shift by spin–orbit coupling. A slightly strained common cell, relaxed in r²SCAN+rVV10, adds the dipole that joining makes. It stands for a twisted or incommensurate stack, on which the spacing and binding depend. The sheets' mixing of states and screening of each other are left out, as are excitons, and an alloy is one ordered cell. All is in VASP, without spin polarisation.", "check_against_measurements": {"summary": "Five measured barriers for electrons, all between dichalcogenides of Mo, W or Pt, were missed by 0.07 eV on average, and the difference between two that share a sheet by 0.13 eV, against 0.29 for predicting no change. Three are differences of excitons' energies that neglect their binding, so are probably too small (Baranowski 2017, Catanzaro 2023, Zhao 2024), one is converted from a valence offset (Li 2021, with Goryca 2019's gaps), and the only one from tunnelling spectra was missed by 0.26 eV (Zhang 2025). No polar sheet, no sheet of Zr, Hf or Pd, and no gap or binding energy was checked.", "properties": {"barrier for electrons": {"bar": "missed, with only five measured junctions and four independent changes, where it asks for six of each (their error in a change was 0.13 eV, against 0.29 for predicting none)", "least_change_taken_as_resolved": "0.3 eV"}}, "failed": {"barrier for holes": "an error in a change of 1.12 eV, against a bar of 0.35 and 1.07 for predicting no change, mostly through three doubtful measurements among nine"}}, "first": {"name": "Mo0.5W0.5Se2", "formula": "MoWSe4", "structure_type": "trigonal prisms, with the metals ordered in a 2×2 cell", "edges_against_the_facing_vacuum_eV": {"r2SCAN": {"valence": -5.431, "conduction": -3.841}, "HSE06": {"valence": -5.625, "conduction": -3.689}, "HSE06_with_spin_orbit_shift": {"valence": -5.459, "conduction": -3.7}}, "edges_in_this_cell's_zone": ["K", "K"], "gap_eV": 1.759, "least_direct_gap_eV": 1.759, "vacuum_rise_from_far_to_facing_side_eV": -0.0, "before_relaxing": {"symbols": ["Se", "Mo", "Se", "Se", "Mo", "Se", "Se", "W", "Se", "Se", "W", "Se"], "cell": [[6.7072, 0.0, 0.0], [-3.3536, 5.808606, 0.0], [0.0, 0.0, 17.349461]], "positions": [[-0.0, 1.936202, 7.0], [0.0, 0.0, 8.674731], [-0.0, 1.936202, 10.349461], [-1.6768, 4.840505, 7.0], [-1.6768, 2.904303, 8.674731], [-1.6768, 4.840505, 10.349461], [3.3536, 1.936202, 7.0], [3.3536, 0.0, 8.674731], [3.3536, 1.936202, 10.349461], [1.6768, 4.840505, 7.0], [1.6768, 2.904303, 8.674731], [1.6768, 4.840505, 10.349461]]}, "relaxed": {"symbols": ["Se", "Mo", "Se", "Se", "Mo", "Se", "Se", "W", "Se", "Se", "W", "Se"], "cell": [[6.614551, 0.000337, 0.0], [-3.306984, 5.727864, 0.0], [0.0, 0.0, 17.327171]], "positions": [[0.001063, 1.909902, 7.0], [0.004813, 0.002779, 8.663585], [0.001063, 1.909902, 10.327171], [-1.652429, 4.773834, 7.0], [-1.648679, 2.866711, 8.663585], [-1.652429, 4.773834, 10.327171], [3.306635, 1.909087, 7.002465], [-0.004978, 5.72499, 8.663585], [3.306635, 1.909087, 10.324706], [1.653143, 4.773019, 7.002465], [1.648514, 2.861058, 8.663585], [1.653143, 4.773019, 10.324706]]}}, "second": {"name": "HfSSe", "formula": "HfSeS", "structure_type": "octahedra, like CdI₂", "edges_against_the_facing_vacuum_eV": {"r2SCAN": {"valence": -6.143, "conduction": -4.984}, "HSE06": {"valence": -6.394, "conduction": -4.838}, "HSE06_with_spin_orbit_shift": {"valence": -6.246, "conduction": -4.835}}, "edges_in_this_cell's_zone": ["Γ", "M"], "gap_eV": 1.411, "least_direct_gap_eV": 2.289, "vacuum_rise_from_far_to_facing_side_eV": 0.069, "before_relaxing": {"symbols": ["S", "Hf", "Se"], "cell": [[3.6465, 0.0, 0.0], [-1.82325, 3.157962, 0.0], [0.0, 0.0, 17.129279]], "positions": [[-0.0, 2.105308, 7.0], [0.0, 0.0, 8.438812], [1.82325, 1.052654, 10.129279]]}, "relaxed": {"symbols": ["S", "Hf", "Se"], "cell": [[3.689182, 0.0, 0.0], [-1.844591, 3.194925, 0.0], [0.0, 0.0, 16.992775]], "positions": [[-0.0, 2.12995, 7.0], [-0.0, 0.0, 8.385896], [1.844591, 1.064975, 9.992775]]}}, "alignment": "type II, with electrons in HfSSe and holes in Mo₀.₅W₀.₅Se₂, 0.68 eV apart", "barriers_from_first_into_second_eV": {"electron": -1.078, "hole": 0.73}, "stack": {"principal_strains": [[0.0028, 0.0027], [-0.0027, -0.0028]], "spacing_A": 3.526, "rigid_binding_meV_per_A2": 15.66, "rise_of_second_sheet_by_the_dipole_eV": 0.057, "before_relaxing": {"symbols": ["Se", "Mo", "Se", "Se", "Mo", "Se", "Se", "W", "Se", "Se", "W", "Se", "Se", "Mo", "Se", "Se", "Mo", "Se", "Se", "W", "Se", "Se", "W", "Se", "Se", "Mo", "Se", "Se", "Mo", "Se", "Se", "W", "Se", "Se", "W", "Se", "Se", "Mo", "Se", "Se", "Mo", "Se", "Se", "W", "Se", "Se", "W", "Se", "S", "Hf", "Se", "S", "Hf", "Se", "S", "Hf", "Se", "S", "Hf", "Se", "S", "Hf", "Se", "S", "Hf", "Se", "S", "Hf", "Se", "S", "Hf", "Se", "S", "Hf", "Se", "S", "Hf", "Se", "S", "Hf", "Se", "S", "Hf", "Se", "S", "Hf", "Se"], "cell": [[13.264786, 0.0, 0.0], [6.632393, 11.488313, 0.0], [0.0, 0.0, 23.595946]], "positions": [[4.974295, 4.785679, 7.0], [3.316197, 5.738584, 8.663585], [4.974295, 4.785679, 10.327171], [8.290491, 4.785679, 7.0], [6.632393, 5.738584, 8.663585], [8.290491, 4.785679, 10.327171], [3.316197, 1.915573, 7.002465], [8.290491, 2.87818, 8.663585], [3.316197, 1.915573, 10.324706], [6.632393, 1.915573, 7.002465], [4.974295, 2.87818, 8.663585], [6.632393, 1.915573, 10.324706], [11.606688, 4.785679, 7.0], [9.94859, 5.738584, 8.663585], [11.606688, 4.785679, 10.327171], [14.922884, 4.785679, 7.0], [13.264786, 5.738584, 8.663585], [14.922884, 4.785679, 10.327171], [9.94859, 1.915573, 7.002465], [14.922884, 2.87818, 8.663585], [9.94859, 1.915573, 10.324706], [13.264786, 1.915573, 7.002465], [11.606688, 2.87818, 8.663585], [13.264786, 1.915573, 10.324706], [8.290491, 10.529835, 7.0], [6.632393, 11.48274, 8.663585], [8.290491, 10.529835, 10.327171], [11.606688, 10.529835, 7.0], [9.948589, 11.48274, 8.663585], [11.606688, 10.529835, 10.327171], [6.632393, 7.659729, 7.002465], [11.606687, 8.622336, 8.663585], [6.632393, 7.659729, 10.324706], [9.94859, 7.659729, 7.002465], [8.290491, 8.622336, 8.663585], [9.94859, 7.659729, 10.324706], [14.922884, 10.529835, 7.0], [13.264786, 11.48274, 8.663585], [14.922884, 10.529835, 10.327171], [18.239081, 10.529835, 7.0], [16.580983, 11.48274, 8.663585], [18.239081, 10.529835, 10.327171], [13.264786, 7.659729, 7.002465], [18.239081, 8.622336, 8.663585], [13.264786, 7.659729, 10.324706], [16.580983, 7.659729, 7.002465], [14.922884, 8.622336, 8.663585], [16.580983, 7.659729, 10.324706], [17.146075, 6.945159, 16.595946], [17.656259, 9.007164, 15.21005], [15.615522, 8.41802, 13.603171], [13.574786, 7.828875, 16.595946], [14.08497, 9.89088, 15.21005], [12.044234, 9.301736, 13.603171], [14.595154, 4.29401, 16.595946], [15.105338, 6.356015, 15.21005], [13.064602, 5.76687, 13.603171], [10.003497, 8.712592, 16.595946], [10.513681, 10.774597, 15.21005], [8.472945, 10.185452, 13.603171], [11.023866, 5.177726, 16.595946], [11.53405, 7.239731, 15.21005], [9.493313, 6.650587, 13.603171], [12.044234, 1.642861, 16.595946], [12.554418, 3.704866, 15.21005], [10.513682, 3.115721, 13.603171], [7.452577, 6.061443, 16.595946], [7.962761, 8.123447, 15.21005], [5.922025, 7.534303, 13.603171], [8.472945, 2.526577, 16.595946], [8.983129, 4.588582, 15.21005], [6.942393, 3.999438, 13.603171], [16.125706, 10.480024, 16.595946], [10.003498, 1.053716, 15.21005], [7.962761, 0.464572, 13.603171], [4.901657, 3.410293, 16.595946], [5.411841, 5.472298, 15.21005], [3.371104, 4.883154, 13.603171], [12.554418, 11.363741, 16.595946], [6.432209, 1.937433, 15.21005], [4.391473, 1.348289, 13.603171], [2.350736, 0.759144, 16.595946], [2.86092, 2.821149, 15.21005], [14.08497, 2.232005, 13.603171], [6.432209, 9.596308, 16.595946], [0.31, 0.17, 15.21005], [18.166443, 11.069169, 13.603171]]}, "relaxed": {"symbols": ["Se", "Mo", "Se", "Se", "Mo", "Se", "Se", "W", "Se", "Se", "W", "Se", "Se", "Mo", "Se", "Se", "Mo", "Se", "Se", "W", "Se", "Se", "W", "Se", "Se", "Mo", "Se", "Se", "Mo", "Se", "Se", "W", "Se", "Se", "W", "Se", "Se", "Mo", "Se", "Se", "Mo", "Se", "Se", "W", "Se", "Se", "W", "Se", "S", "Hf", "Se", "S", "Hf", "Se", "S", "Hf", "Se", "S", "Hf", "Se", "S", "Hf", "Se", "S", "Hf", "Se", "S", "Hf", "Se", "S", "Hf", "Se", "S", "Hf", "Se", "S", "Hf", "Se", "S", "Hf", "Se", "S", "Hf", "Se", "S", "Hf", "Se"], "cell": [[13.264786, 0.0, 0.0], [6.632393, 11.488313, 0.0], [0.0, 0.0, 23.849419]], "positions": [[4.974103, 4.78563, 7.001005], [3.316398, 5.737388, 8.662441], [4.975321, 4.785555, 10.324939], [8.290782, 4.785699, 7.000975], [6.633063, 5.737784, 8.661339], [8.292091, 4.786548, 10.32466], [3.316155, 1.916327, 7.004202], [8.290094, 2.878579, 8.663511], [3.313408, 1.916871, 10.320317], [6.632393, 1.915362, 7.003698], [4.974435, 2.878644, 8.663328], [6.632013, 1.915789, 10.323139], [11.606367, 4.785791, 7.001139], [9.948764, 5.738784, 8.662229], [11.60605, 4.785908, 10.325959], [14.923071, 4.785725, 7.001178], [13.264477, 5.73838, 8.662759], [14.921103, 4.785023, 10.326175], [9.948429, 1.916189, 7.004273], [14.921826, 2.878831, 8.662208], [9.947691, 1.913465, 10.321102], [13.264592, 1.915373, 7.003107], [11.605505, 2.878763, 8.662363], [13.261379, 1.914718, 10.317152], [8.290267, 10.530013, 7.0], [6.631693, 11.482482, 8.658822], [8.289678, 10.531847, 10.315585], [11.607024, 10.530035, 7.000832], [9.948725, 11.483434, 8.660264], [11.606039, 10.531806, 10.32338], [6.63253, 7.660261, 7.003675], [11.607369, 8.623684, 8.662812], [6.635507, 7.66021, 10.315866], [9.948736, 7.65956, 7.003347], [8.291397, 8.623234, 8.660234], [9.950287, 7.663294, 10.319533], [14.922607, 10.529818, 7.000966], [13.265058, 11.482774, 8.66255], [14.923805, 10.527316, 10.324435], [18.239242, 10.529781, 7.000132], [16.580514, 11.481806, 8.660694], [18.239297, 10.526848, 10.316667], [13.264842, 7.660384, 7.004716], [18.239451, 8.62135, 8.660491], [13.265457, 7.660023, 10.324443], [16.581012, 7.659292, 7.003451], [14.923451, 8.622132, 8.663164], [16.582988, 7.657436, 10.320397], [17.14602, 6.945729, 16.848046], [17.65644, 9.007246, 15.457904], [15.613126, 8.419654, 13.846775], [13.57403, 7.827684, 16.848883], [14.085072, 9.890724, 15.458295], [12.044732, 9.299181, 13.846017], [14.595722, 4.294373, 16.848858], [15.105342, 6.355928, 15.457931], [13.06504, 5.766823, 13.844094], [10.004727, 8.712264, 16.848986], [10.513674, 10.774432, 15.458049], [8.474032, 10.183322, 13.854159], [11.024403, 5.17719, 16.848663], [11.53406, 7.239786, 15.457934], [9.492258, 6.647297, 13.847831], [12.044085, 1.64383, 16.848816], [12.554364, 3.704817, 15.457923], [10.514574, 3.117077, 13.846062], [7.45241, 6.060845, 16.848837], [7.962819, 8.123622, 15.457921], [5.919048, 7.53414, 13.851675], [8.473034, 2.526613, 16.848362], [8.983133, 4.588782, 15.45869], [6.941157, 3.998587, 13.845424], [16.124889, 10.480201, 16.848709], [10.003679, 1.053699, 15.458405], [7.962354, 0.465591, 13.846084], [4.902485, 3.410621, 16.849226], [5.411708, 5.472202, 15.458651], [3.370797, 4.883754, 13.845289], [12.553528, 11.36322, 16.848733], [6.432227, 1.937293, 15.459357], [4.393824, 1.347809, 13.847388], [2.351282, 0.758458, 16.848957], [2.860768, 2.820821, 15.458426], [14.088272, 2.233585, 13.849751], [6.431507, 9.596946, 16.849419], [0.309933, 0.169877, 15.457539], [18.166019, 11.071861, 13.852974]]}}, "run_times": ["r²SCAN+rVV10 relaxation of a free sheet in VASP, on 5×5 k-points (12 atoms): 2,702 s on 16 vCPUs (Intel Xeon).", "r²SCAN and HSE06 bands of a free sheet in VASP, on 6×6 k-points (12 atoms): 463 s on 60 vCPUs (Intel Xeon).", "r²SCAN bands of a free sheet with spin–orbit coupling in VASP, on 6×6 k-points (12 atoms): 241 s on 60 vCPUs (Intel Xeon).", "r²SCAN+rVV10 relaxation of a free sheet in VASP, on 9×9 k-points (3 atoms): 1,118 s on 16 vCPUs (AMD EPYC).", "r²SCAN and HSE06 bands of a free sheet in VASP, on 12×12 k-points (3 atoms): 145 s on 16 vCPUs (Intel Xeon).", "r²SCAN bands of a free sheet with spin–orbit coupling in VASP, on 24×24 k-points (3 atoms): 318 s on 16 vCPUs (Intel Xeon).", "r²SCAN+rVV10 search for the stack's spacing in VASP, on 2×2 k-points (87 atoms): 2,219 s on 60 vCPUs (Intel Xeon).", "r²SCAN+rVV10 relaxation of the stack in VASP, on 2×2 k-points (87 atoms): 1,712 s on 60 vCPUs (Intel Xeon).", "r²SCAN+rVV10 energy and dipole of the stack in VASP, on 2×2 k-points (87 atoms): 2,476 s on 60 vCPUs (Intel Xeon).", "r²SCAN+rVV10 energy and dipole of the stack's lower sheet in VASP, on 2×2 k-points (48 atoms): 549 s on 60 vCPUs (Intel Xeon).", "r²SCAN+rVV10 energy and dipole of the stack's upper sheet in VASP, on 2×2 k-points (39 atoms): 626 s on 60 vCPUs (AMD EPYC)."]}